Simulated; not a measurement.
{"formula": "Tl2ReI2Cl4", "space_group": "C2/m", "property": "electric field gradients and quadrupole couplings", "method": {"name": "r²SCAN+rVV10", "program": "dft", "known_error": "In our tests on 74 crystals, none a known magnet or with a U, 83 quadrupole couplings lay typically 10% from the measured ones, but small ones can be far off, and in four salts with nearly degenerate d orbitals Fe's Mössbauer splittings were mostly 1.6 to 3 times too large."}, "notes": ["The gradients are for atoms at rest. Vzz is the tensor's principal value of largest size. A coupling is the size of eQVzz/h, for the isotope's tabulated quadrupole moment Q (Stone, IAEA, INDC(NDS)-0833, 2021). The gradients are calculated with harder PAW data than usual, which can change the gradients at elements other than Re by about a tenth.", "Spin–orbit coupling is left out, which can move the gradients at and beside Tl, Re and I. In our tests it moved some heavy elements' by next to nothing, and Bi's in Bi₂Se₃ by over half.", "The gradients are those of the magnetic state, whose order, uneven filling of the orbitals or slight distortion can give a site a gradient or an asymmetry that the structure's symmetry forbids. Where it makes a site's atoms differ, the largest is given. An NQR line leaves out the hyperfine field of that order, which would split it.", "The remaining notes are on the crystal's structure and ground state.", "Without a U, the gap in r²SCAN+rVV10 of a compound with moments on an open d shell can be several times too narrow.", "With spin–orbit coupling a gap in r²SCAN+rVV10 is usually too narrow, so it needn't be nearer the real one than the gap without.", "The magnetic orders were compared without spin–orbit coupling, which is strong on Re, and can change which is lowest.", "r²SCAN+rVV10 can choose the wrong magnetic order, or give one to a crystal that really has none."], "values": {"sites": {"Tl": {"Vzz_1e21_V_per_m2": 6.95, "asymmetry": 0.01}, "Re": {"Vzz_1e21_V_per_m2": 13.2, "asymmetry": 0.04, "Vzz_axis": "at 89° to its shortest bond (to Cl)", "isotope": "187Re", "quadrupole_coupling_size_MHz": 620, "highest_NQR_line_MHz": 186}, "I": {"Vzz_1e21_V_per_m2": 40.7, "asymmetry": 0.03, "isotope": "127I", "quadrupole_coupling_size_MHz": 678, "highest_NQR_line_MHz": 203}, "Cl": {"Vzz_1e21_V_per_m2": 13.2, "asymmetry": 0.05, "isotope": "35Cl", "quadrupole_coupling_size_MHz": 26.1, "highest_NQR_line_MHz": 13.0}}}, "structure": {"cell": {"a": 12.802, "b": 7.081, "c": 7.187, "beta": 124.34}, "sites": [["Tl", "4i", 0.25, 0, 0.7942], ["Re", "2a", 0, 0, 0], ["I", "4i", 0.2555, 0, 0.3081], ["Cl", "8j", 0.0221, 0.2347, 0.7917]], "relaxed_in": "r²SCAN+rVV10", "starting_structure": "a calculated one from the Alexandria database"}, "ground_state": {"method": "r²SCAN+rVV10", "program": "dft", "energy_above_hull_meV_per_atom": 16, "magnetic_order": "antiferromagnetic"}, "notes_on_the_results": {"notes": ["By Löwdin's projections, Re's d orbitals hold 5.41 electrons, and dxy + dx²−y² − (dxz + dyz)/2 − dz² is −0.12, with z along the axis of Vzz. These counts move charge from anions to cations, so they compare only between sites with like neighbours, and to about 0.03 electron. A positive imbalance makes Vzz more positive, but uneven p orbitals, which aren't counted, often outweigh it."]}, "run_times": {"this_property": ["r²SCAN+rVV10 single point with electric field gradients (18 atoms, 72 k-points, spin-polarised, 800 eV cutoff): 3.6 min on 16 vCPUs (Intel Xeon).", "r²SCAN+rVV10 single point (18 atoms, 72 k-points, spin-polarised): 52 s on 16 vCPUs (Intel Xeon).", "Together these used 72 vCPU-minutes."]}}